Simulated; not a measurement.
{"series": "Ir(hfac)(CO)* (hfac is hexafluoroacetylacetonate, C5HO2F6), on the clean faces of conductors", "what_changes": "the face", "about": "These values are gathered from the members' own records, and the series may have further members that aren't given here. A pair of members is compared in the methods that have both. The methods disagree on it if two put it in opposite orders, each by more than any stated margin, and it's otherwise too close to tell if one is within that margin. Signs are counted likewise. A percentage is null where the mean size is within the margin. Agreement between methods doesn't show that they're right.", "quantities": [{"quantity": "the energy of Ir(solid) + 6 CH4(g) + 3 H2O(g) + 6 HF(g) → Ir(hfac)(CO)* + 17.5 H2(g), in eV", "methods_and_checks": ["Plane-wave PAW DFT. rev-vdW-DF2 made the structures and vibrations, from starts that learned potentials proposed, and r²SCAN+rVV10, optB88-vdW and RPBE are single points on those structures. optB88-vdW is close kin to rev-vdW-DF2, so their agreement shows little, and RPBE has no dispersion, so it binds large fragments too weakly. A star marks what is adsorbed. Each fragment is alone in its cell on a clean face, where a film that grows is crowded and rough. Energies are electronic, with no zero-point energy unless they say so. Against 9 binding energies of H, O and small molecules on Ru, Rh and Ir, derived from measurements, the mean absolute error was 0.33 eV (29% of the mean size) in rev-vdW-DF2, 0.49 (43%) in r²SCAN+rVV10, 0.33 (29%) in optB88-vdW and 0.29 (25%) in RPBE. In rev-vdW-DF2, all of them were too strong. RPBE's error is mostly that of NH₃ and two alkanes, which it binds too weakly or not at all. In rev-vdW-DF2, 7 differences between them of over 0.2 eV (0.61 on average) were 25% off, and 100% had the right sign. So rev-vdW-DF2 missed our pass mark (0.2 eV and 25%, with differences under 50% off and 85% right in sign). Trends between faces are barely tested. No measured case had a halogen, a precursor or a large ligand, or was on Mo or a compound. In all 26 whole reactions that were checked against tabulated enthalpies (of metal halides, carbonyls and RuO₄), all four methods put the way from the gaseous precursor to the film too far uphill, by a mean 1.6 to 1.9 eV a molecule (47% to 57% of the mean size). Their spread doesn't show this error, and how it's shared among the steps is unknown."], "members": [{"member": "Ir(100)", "note": "It is 0.28 eV higher in rev-vdW-DF2 in the lowest pose found with no bond past the usual limit.", "rev-vdW-DF2": 9.32, "r²SCAN+rVV10": 9.7, "optB88-vdW": 8.91, "RPBE": 12.98}, {"member": "Ir(111)", "rev-vdW-DF2": 10.58, "r²SCAN+rVV10": 11.03, "optB88-vdW": 10.06, "RPBE": 14.21}, {"member": "Ir(211)", "rev-vdW-DF2": 8.9, "r²SCAN+rVV10": 9.28, "optB88-vdW": 8.51, "RPBE": 12.56}], "agreement": {"margin": 0.05, "all methods but RPBE": {"on_each_member's_sign": {"agree": 3, "disagree": 0}, "on_each_pair's_order": {"agree": 3, "disagree": 0}}, "all methods": {"on_each_member's_sign": {"agree": 3, "disagree": 0}, "on_each_pair's_order": {"agree": 3, "disagree": 0}}, "r²SCAN+rVV10 against rev-vdW-DF2": {"on_each_member's_sign": {"agree": 3, "disagree": 0}, "on_each_pair's_order": {"agree": 3, "disagree": 0}, "mean_difference": 0.403, "mean_absolute_difference_as_percent_of_the_mean_size": 4.2, "mean_absolute_difference_in_changes_between_members_as_percent_of_their_mean_size": 4.2}, "optB88-vdW against rev-vdW-DF2": {"on_each_member's_sign": {"agree": 3, "disagree": 0}, "on_each_pair's_order": {"agree": 3, "disagree": 0}, "mean_difference": -0.44, "mean_absolute_difference_as_percent_of_the_mean_size": 4.6, "mean_absolute_difference_in_changes_between_members_as_percent_of_their_mean_size": 7.7}, "RPBE against rev-vdW-DF2": {"on_each_member's_sign": {"agree": 3, "disagree": 0}, "on_each_pair's_order": {"agree": 3, "disagree": 0}, "mean_difference": 3.65, "mean_absolute_difference_as_percent_of_the_mean_size": 38.0, "mean_absolute_difference_in_changes_between_members_as_percent_of_their_mean_size": 1.8}}}]}